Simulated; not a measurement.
{"property": "how strain changes a point defect's energies", "host": "fcc Al", "formula": "Al", "defect": "Si on a site of Al", "symbol": "Si_Al", "method": "Plane-wave PAW DFT, in a supercell of 108 sites with 8×8×8 k-points, Methfessel–Paxton smearing of 0.2 eV and the defect's own symmetry, at 0 K and without vibrations, dispersion or spin–orbit coupling. It started on that site and was rattled and relaxed, and no other site was searched. PBEsol relaxed the atoms to 0.005 eV/Å without strain, and to 0.01 at each strain of the series. r²SCAN and RPBE each moved the atoms again, without strain. Each method has its own lattice and elastic constants, and its cutoff's middle is 390 eV in PBEsol, 450 eV in r²SCAN and 390 eV in RPBE. Each relaxed cell was searched for lower electronic states of that symmetry. A strained one starts from the unstrained structure and magnetic order, so another form may come lower under strain. Dipoles come from the stress less the perfect supercell's, averaged over the defect's own symmetry.", "known_error": "On about 4×4×4 k-points the main method (PBEsol, or RPBE in Fe, Co and Ni) missed 63 measured volumes of solutes and vacancies in elemental metals by just over 25% of their mean size on average, with every clear sign right, which narrowly fails a mark that was set beforehand. It was worst in iron and for both vacancies that were checked, whose contractions came out about twice the measured ones. No compound was checked. The series' departures from straight lines depend on the k-mesh, and are unsure.", "definitions": "Strain and stress are positive in tension. The conventional cell's a lies along x and its b in the plane of x and y, and tensors are listed as xx, yy, zz, yz, xz and xy. The elastic dipole is minus the formation energy's slope in the strain, with the atoms' chemical potentials fixed. The relaxation volume is that energy's slope in the pressure, where 1 Å³ is 6.24 meV/GPa. It's the crystal's change of volume at a fixed number of sites. An atom's listed neighbours are only its nearest, and may leave out bonds that are over about a tenth longer. Under biaxial strain the crystal is a film on the named plane with a free face, and under uniaxial stress a bar along the named direction with free sides, both by linear elasticity.", "notes": [], "host_crystal": {"space_group": "Fm-3m", "a_b_c_Å": {"PBEsol": [4.015, 4.015, 4.015], "r²SCAN": [3.994, 3.994, 3.994], "RPBE": [4.065, 4.065, 4.065]}, "volume_per_atom_Å3": {"PBEsol": 16.18, "r²SCAN": 15.93, "RPBE": 16.8}, "bulk_modulus_GPa": {"PBEsol": 82, "r²SCAN": 92, "RPBE": 76}, "elastic_constants_in_PBEsol_GPa": {"C11": 118, "C12": 64, "C44": 36}}, "structure_in_PBEsol": {"point_group_within_0.04_Å": "m-3m", "in_words": "One Si has 12 Al at 2.82 Å, and lies on a site of Al, which in the perfect crystal has 12 neighbours at a mean 2.84 Å.", "nearest_atoms_Å": ["Si 0.00 0.00 0.00", "Al 1.99 1.99 0.00", "Al 1.99 0.00 1.99", "Al 1.99 0.00 -1.99", "Al -1.99 1.99 0.00", "Al -1.99 -1.99 0.00", "Al 0.00 -1.99 -1.99", "Al -1.99 0.00 1.99", "Al 0.00 1.99 1.99", "Al 0.00 -1.99 1.99", "Al 1.99 -1.99 0.00", "Al -1.99 0.00 -1.99", "Al 0.00 1.99 -1.99"]}, "Bader_charges_and_volumes_in_PBEsol": "Si -1.33 e and 22.2 Å³", "elastic_dipole_eV": {"PBEsol": [-1.3, -1.3, -1.3, 0.0, 0.0, 0.0], "r²SCAN": [-1.4, -1.4, -1.4, 0.0, 0.0, 0.0], "RPBE": [-1.1, -1.1, -1.1, 0.0, 0.0, 0.0]}, "relaxation_volume_Å3": {"PBEsol": -2.4, "r²SCAN": -2.5, "RPBE": -2.4}, "slopes_of_the_formation_energy": {"meV_per_%_of_biaxial_strain": {"(1 1 1)": {"PBEsol": 14, "r²SCAN": 17, "RPBE": 12}}, "meV_per_%_of_strain_under_uniaxial_stress": {"[1 0 0]": {"PBEsol": 4, "r²SCAN": 5, "RPBE": 3}}}, "agreement_of_the_methods": "Each of the defect's volumes and slopes has 3 methods. Of the 2 that aren't close to zero, they agree on every sign, and their range is a median 15% of the largest size.", "series_in_PBEsol": {"hydrostatic_pressure": {"volume_change_%": [-1.5, 0.0, 1.5], "pressure_GPa": [1.28, 0.0, -1.19], "defect": {"change_in_formation_energy_meV": [-19, 0, 18], "mean_distance_from_Si_to_its_12_nearest_Al_Å": [2.806, 2.82, 2.834]}}, "biaxial_strain_on_(1 1 1)": {"strain_%": [-2.0, -1.0, 0.0, 1.0, 2.0], "stress_GPa": [-3.16, -1.48, 0.0, 1.28, 2.36], "volume_change_per_unit_strain": 1.12, "defect": {"change_in_formation_energy_meV": [-33, -15, 0, 15, 25], "mean_distance_from_Si_to_its_12_nearest_Al_Å": [2.8, 2.81, 2.82, 2.831, 2.841]}}, "uniaxial_stress_along_[1 0 0]": {"strain_%": [-1.0, 0.0, 1.0], "stress_GPa": [-0.74, 0.0, 0.73], "volume_change_per_unit_strain": 0.3, "defect": {"change_in_formation_energy_meV": [-3, 0, 5], "mean_distance_from_Si_to_its_12_nearest_Al_Å": [2.817, 2.82, 2.823]}}}, "run_times": ["PBEsol relaxation, in the DFT code (108 atoms): 11 s on 16 vCPUs (AMD EPYC).", "PBEsol relaxation and search for lower states of the perfect supercell, in the DFT code (108 atoms): 41 s on 16 vCPUs (AMD EPYC).", "PBEsol relaxation and search for lower states, in the DFT code (108 atoms): 106 s on 16 vCPUs (AMD EPYC).", "PBEsol relaxations and searches for lower states under strain of the perfect supercell, in the DFT code, 3 runs (108 atoms): 75 to 304 s each on 16 vCPUs (AMD EPYC).", "PBEsol relaxations and searches for lower states under strain, in the DFT code, 3 runs (108 atoms): 133 to 571 s each on 16 vCPUs (AMD EPYC).", "r²SCAN relaxation and search for lower states of the perfect supercell, in the DFT code (108 atoms): 57 s on 16 vCPUs (AMD EPYC).", "r²SCAN relaxation and search for lower states, in the DFT code (108 atoms): 126 s on 16 vCPUs (AMD EPYC).", "RPBE relaxation and search for lower states of the perfect supercell, in the DFT code (108 atoms): 39 s on 16 vCPUs (AMD EPYC).", "RPBE relaxation and search for lower states, in the DFT code (108 atoms): 88 s on 16 vCPUs (AMD EPYC)."]}